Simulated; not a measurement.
{"formula": "SrAl2As2", "space_group": "P6_3/mmc", "property": "spin–orbit splittings at the band edges", "method": {"name": "r²SCAN with spin–orbit coupling", "program": "dft", "known_error": "In our tests on 11 semiconductors with no atom heavier than tellurium, r²SCAN's split-off energies were typically 5% under the measured ones (in Carrier and Wei, arXiv:cond-mat/0403409), while its gaps are usually too narrow, and its spin splittings have had only one test against measurement (Sakano et al., arXiv:1205.3005)."}, "notes": ["The bands, and so the gap, were made self-consistent with spin–orbit coupling, with no atom moved.", "The crystal has an inversion, which with time reversal keeps every level twofold, so no band's spins are split."], "caution": "The crystal's structure or ground state is in some doubt; see the notes after the results.", "values": {"r²SCAN_gap_without_the_coupling_eV": 0.45, "r²SCAN_gap_with_the_coupling_eV": 0.45, "valence_top_at": "Γ", "conduction_bottom_at": "M", "valence_spin_splitting_meV": 0, "valence_spin_splitting_coefficient_α_eV_Å": 0, "conduction_spin_splitting_meV": 0, "conduction_spin_splitting_coefficient_α_eV_Å": 0}, "structure": {"cell": {"a": 4.036, "c": 17.564}, "sites": [["Sr", "2a", 0, 0, 0], ["Al", "4f", "1/3", "2/3", 0.1766], ["As", "4f", "1/3", "2/3", 0.6192]], "relaxed_in": "r²SCAN", "starting_structure": "a guess, made by putting other elements into another crystal's structure, and relaxing or resizing it with learned potentials"}, "ground_state": {"method": "r²SCAN", "program": "dft", "energy_above_hull_meV_per_atom": 48, "magnetic_order": "none"}, "notes_on_the_results": {"notes": ["Without the coupling, neither edge is a threefold level that lies clear of the other bands, so no split-off energy is given.", "The remaining notes are on the crystal's structure and ground state.", "Another structure of this formula, one built by analogy with a form of SrGa₂As₂, in space group P2/m, lies 7 meV per atom below the crystal.", "In r²SCAN, a gap as narrow as this crystal's is often half the real one, or less."]}, "run_times": {"this_property": ["r²SCAN+SOC single point with band energies (10 atoms, 98 k-points, with a search for the band edges over many further k-points): 8 s on 16 vCPUs (AMD EPYC)."]}}